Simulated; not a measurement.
{"property": "core-level binding energies and their shifts (XPS)", "surface": "α-cristobalite SiO₂(101) with 4.9 single silanols per nm²", "species": "What this step leaves on the surface.", "step": "Next cycle's ligand exchange, on α-cristobalite SiO₂(101) with 4.9 single silanols per nm²: first HfCl₄ binds at O–H and loses Cl as HCl; then H₂O replaces the grafted group's Cl with OH, releasing HCl (three times); and in this step SiMe₃(NMe₂) binds at the grafted group's O–H and loses NMe₂ as HNMe₂", "equation": "Hf–O–H* + SiMe₃(NMe₂) → Hf–O–SiMe₃* + HNMe₂", "notation": "A star marks what is bound to the surface. The atoms before a grafted atom count the surface's hydrogens that its ligands have taken, and it may be bonded to more. Me is methyl and NMe₂ is dimethylamido.", "molecules": ["HfCl₄, hafnium tetrachloride", "H₂O, water", "SiMe₃(NMe₂), (dimethylamino)trimethylsilane (DMATMS)", "HNMe₂, dimethylamine"], "series": ["Core levels after a step on α-cristobalite SiO₂(101) with 4.9 single silanols per nm²: first HfCl₄ binds at O–H and loses Cl as HCl; then H₂O replaces the grafted group's Cl with OH, releasing HCl (three times); and in this step a precursor of Si binds at the grafted group's O–H and loses NMe₂ as HNMe₂, changing the rest of the precursor", "Core levels after a step on α-cristobalite SiO₂(101) with 4.9 single silanols per nm², at a grafted M–OH: SiMe₃(NMe₂) binds at O–H and loses NMe₂ as HNMe₂, changing the hydroxide or amide that is grafted beneath"], "slab": "The slab was cut from the bulk crystal, with two sheets of tetrahedra. Its lowest layers are held at the bulk's places, and their cut bonds are capped with H. Its top was annealed with the learned potential PET-MAD-S 1.6, and r²SCAN+rVV10 then chose among several forms. Here its cell has 67 O, 33 Si, 26 H, Hf and 3 C in all, on 1.63 nm², which makes 0.61 of the added species per nm².", "definition": "A binding energy is the energy that takes one electron out of that atom's core shell, with the other electrons relaxed and the nuclei held, as in the main line of an X-ray photoelectron spectrum (XPS). It counts from the clean face's vacuum level, with the substrate's own lines held where they are on the clean face, as spectra are aligned in practice. A measured spectrum counts from the sample's Fermi level, and so lies several eV lower, so it's the distances between the lines here, the substrate's included, that compare with one. A shift is this line less the other, so that a positive one is a higher binding energy. Its initial-state part is the change in the depth of the shell's Kohn–Sham level without a hole, and its final-state part is the rest, which is negative where the hole is better screened. Satellites, multiplets and vibrations are left out.", "method": "Plane-wave PAW DFT in VASP 6.6.1, in r²SCAN, HSE06 and PBEsol, all on that one structure, with a cutoff of 450 eV, real-space projectors, Gaussian smearing of 0.05 eV, the Γ point, and the Coulomb kernel cut off across the vacuum. The PAW files are O, Si_GW, H, Hf_sv_GW and C. Each energy is the difference of two self-consistent total energies, with and without the hole (ΔSCF). The hole is spherical and has no spin, and the rest of the core is frozen. The runs have no spin. The electron leaves the slab. Our own classical correction turns the thin slab, with a hole in every cell, into a thick solid with one hole. It treats the hole as a charge in a layered dielectric (after Komsa and Pasquarello, Phys. Rev. Lett. 110, 095505, 2013), whose permittivity is the slab's own answer to a field in r²SCAN. With a hole the bands' fillings are held, with few or no empty bands, so VASP's warnings of too few bands and of their order are expected. The energy is minimised until a step gains under 3 meV, or for at most 16 steps (twice, if those still gain over 30), in PBEsol from the ground state's orbitals, and then in each other functional from the last one's. That aims at the state which grows out of the ground state, though where the hole pulls an empty level down, electrons can drift into it. Charges are Bader's, from critic2, and count the hole's own. They're only a rough guide to a shift, since a hole makes its atom's basin swell, and the border between two atoms of one element moves easily. So a species' gain of Bader electrons overstates what the hole draws from the slab, most of all where its atom is bonded to the surface. A bond here is a distance within about 0.4 Å of the sum of two covalent radii. For H that is 0.3 Å, so a line's fragment may be named without an H that bridges to the surface.", "scale": "The calculation gives only differences, so each functional is made to match one measured line of each element, which no shift depends on: Hf 4f7/2 at 14.2 eV from the Fermi level in hafnium (as given by the X-Ray Data Booklet), with HSE06 made to match r²SCAN on HfCl4 gas instead; Si 2p3/2 at 107.1 eV in SiH4 gas (our estimate from the 107.3 eV that Ozaki et al., 2016 give for Si 2p, which we take for the doublet's centre); O 1s at 539.9 eV in H2O gas (as given by Ozaki et al., 2016); C 1s at 290.84 eV in CH4 gas (as given by Wang and Chong, 2025). ", "known_errors": "Our lab check was on OH, water and small molecules on oxides, half of them on TiO₂. r²SCAN missed 14 measured shifts between two lines of one element in one sample by 0.30 eV on average, or 11% of their mean size (HSE06 by 0.31 eV and PBEsol by 0.29 eV), and by 1.1 at most, and had the right sign in 14 of the 14 of 0.2 eV or more. It missed 4 distances between lines of unlike elements by 0.34 eV on average, or 0.16% (HSE06 by 0.26 eV and PBEsol by 0.53 eV), and by 0.5 at most. That met our own marks. It had no case like this one, with such a species on this sort of substrate, so these values' errors may be larger. A transition metal's own line in a compound is less sure: r²SCAN missed 6 measured shifts of Ti, Cr, Fe and Co between gases by 0.45 eV on average, or 18% (HSE06 by 0.30 eV). The scale of Hf is set in a metallic crystal, and carries over to other materials less well. On such scales r²SCAN's binding energies of gases were off from measurements by -0.1 to +0.1 eV for Sn, -1.2 to -0.3 eV for Ti, -1.1 to -0.3 eV for Cr, +0.3 to +0.4 eV for Fe and +0.2 to +0.9 eV for Co (at most 0.3%), and no other element was tested. A distance between such a line and another element's has that error too, and shifts between like compounds should be surer. On the molecules by which we chose the PAW files, r²SCAN's shifts differed on average from those of all-electron PySCF, whose whole core relaxes, by 0.04 eV for Hf (2%; 3 molecules; 0.25 eV in the final-state part alone), 0.18 eV for Si (7%; 6 molecules; 0.11 eV in the final-state part alone), 0.03 eV for O (2%; 8 molecules; 0.05 eV in the final-state part alone) and 0.05 eV for C (1%; 10 molecules; 0.03 eV in the final-state part alone). In tests on a few insulators and semiconductors, a line moved by 0.03 eV on average and 0.16 at most with the holes twice as far apart, at the same coverage (21 holes, in PBEsol); by 0.03 eV on average and 0.10 at most with a thicker slab (9 holes, in PBEsol); by 0.01 eV on average and 0.08 at most with a finer k-mesh (15 holes, in PBEsol); by 0.03 eV on average and 0.13 at most with a cutoff of 600 eV and exact projectors (9 holes, in r²SCAN). Between our thin slabs of one compound, the distance of the substrate's own lines from each other varies by up to about 0.4 eV (0.7 in SrTiO₃). No shift of a surface species from a free molecule was checked against measurements, and such a one also has the error of the face's vacuum level. The lines are for this coverage, and include the field of the species in the other cells. In three PBEsol tests outside metals, a quarter of the coverage moved a line by 0.14 to 0.37 eV, or 14 to 27% of the species' change to the vacuum level. A line also depends on its structure: bonds 0.02 Å shorter moved one molecule's Hf 4f by 0.22 eV.", "substrate": {"about": "Its own lines are of a hole on one atom near the clean slab's middle, which is only 4 Å under its outermost atoms, moved by their initial-state shifts to the mean of that element's atoms there.", "binding_energy_eV": {"Si 2p3/2": {"r²SCAN": 108.64, "HSE06": 108.69, "PBEsol": 108.4}, "O 1s": {"r²SCAN": 537.97, "HSE06": 537.95, "PBEsol": 537.94}}, "electronic_permittivity_in_the_slab's_middle_in_r²SCAN": 2.2, "change_of_the_vacuum_level_from_the_clean_face's_in_r²SCAN_eV": -0.39}, "lines": [{"line": "Hf 4f7/2", "atom": "Hf1", "which_is": "Hf in C3H12HfO3Si, bonded to 3 O, and to 2 O of the surface", "atoms_like_it_with_itself": 1, "bond_lengths_ang": {"O": [1.97, 2.0, 2.24], "surface O": [1.97, 2.0]}, "height_over_the_clean_face's_outermost_heavy_atom_ang": 1.0, "binding_energy_eV": {"r²SCAN": 22.5, "HSE06": 22.51, "PBEsol": 22.12}, "shifts": [{"from": "free HfCl4's Hf bonded to 4 Cl", "eV": {"r²SCAN": -1.77, "HSE06": -1.76, "PBEsol": -1.77}, "initial-state_part_in_r²SCAN_eV": -1.53, "final-state_part_in_r²SCAN_eV": -0.24}], "in_r²SCAN": {"bader_charge_without_and_with_the_hole_e": [2.65, 2.83], "species'_gain_of_bader_electrons_with_the_hole": 0.42, "correction_for_the_hole's_images_already_included_eV": 2.16}}, {"line": "Si 2p3/2", "atom": "Si2", "which_is": "Si in C3H12HfO3Si, bonded to O and 3 C", "atoms_like_it_with_itself": 1, "bond_lengths_ang": {"O": [1.72], "C": [1.86, 1.86, 1.86]}, "height_over_the_clean_face's_outermost_heavy_atom_ang": 2.1, "binding_energy_eV": {"r²SCAN": 106.55, "HSE06": 106.6, "PBEsol": 106.47}, "shifts": [{"from": "the substrate's own line", "eV": {"r²SCAN": -2.09, "HSE06": -2.1, "PBEsol": -1.93}, "initial-state_part_in_r²SCAN_eV": -1.79, "final-state_part_in_r²SCAN_eV": -0.3}, {"from": "free SiMe3(NMe2)'s Si bonded to N and 3 C", "eV": {"r²SCAN": 0.7, "HSE06": 0.72, "PBEsol": 0.61}, "initial-state_part_in_r²SCAN_eV": 1.16, "final-state_part_in_r²SCAN_eV": -0.46}], "in_r²SCAN": {"bader_charge_without_and_with_the_hole_e": [2.89, 2.11], "species'_gain_of_bader_electrons_with_the_hole": 0.09, "correction_for_the_hole's_images_already_included_eV": 2.29}}, {"line": "O 1s", "atom": "O3", "which_is": "O in C3H12HfO3Si, bonded to H, Si and Hf", "atoms_like_it_with_itself": 1, "bond_lengths_ang": {"H": [0.99], "Si": [1.72], "Hf": [2.24]}, "hydrogen_bonds": ["donated to O, 1.67 Å from the H"], "height_over_the_clean_face's_outermost_heavy_atom_ang": 1.2, "binding_energy_eV": {"r²SCAN": 538.29, "HSE06": 538.28, "PBEsol": 538.21}, "shifts": [{"from": "the substrate's own line", "eV": {"r²SCAN": 0.31, "HSE06": 0.33, "PBEsol": 0.26}, "initial-state_part_in_r²SCAN_eV": 0.36, "final-state_part_in_r²SCAN_eV": -0.05}, {"from": "free H2O's O bonded to 2 H", "eV": {"r²SCAN": -1.61, "HSE06": -1.62, "PBEsol": -1.69}, "initial-state_part_in_r²SCAN_eV": 0.94, "final-state_part_in_r²SCAN_eV": -2.55}], "in_r²SCAN": {"bader_charge_without_and_with_the_hole_e": [-1.48, -0.88], "species'_gain_of_bader_electrons_with_the_hole": 0.14, "correction_for_the_hole's_images_already_included_eV": 2.2}}, {"line": "C 1s", "atom": "C4", "which_is": "C in C3H12HfO3Si, bonded to 3 H and Si", "atoms_like_it_with_itself": 3, "bond_lengths_ang": {"H": [1.09, 1.09, 1.09], "Si": [1.86]}, "height_over_the_clean_face's_outermost_heavy_atom_ang": 2.0, "binding_energy_eV": {"r²SCAN": 289.56, "HSE06": 289.6, "PBEsol": 289.56}, "shifts": [{"from": "free SiMe3(NMe2)'s C bonded to 3 H and Si", "eV": {"r²SCAN": -0.11, "HSE06": -0.09, "PBEsol": -0.18}, "initial-state_part_in_r²SCAN_eV": 0.5, "final-state_part_in_r²SCAN_eV": -0.61}], "in_r²SCAN": {"bader_charge_without_and_with_the_hole_e": [-0.75, -1.43], "species'_gain_of_bader_electrons_with_the_hole": 0.06, "range_of_the_like_atoms'_initial-state_shifts_from_this_one_eV": [-0.07, 0.02], "correction_for_the_hole's_images_already_included_eV": 2.27}}, {"line": "O 1s", "atom": "O5", "which_is": "O in C3H12HfO3Si, bonded to H and Hf", "atoms_like_it_with_itself": 1, "bond_lengths_ang": {"H": [0.96], "Hf": [1.97]}, "height_over_the_clean_face's_outermost_heavy_atom_ang": 2.9, "binding_energy_eV": {"r²SCAN": 537.01, "HSE06": 537.0, "PBEsol": 537.02}, "shifts": [{"from": "the substrate's own line", "eV": {"r²SCAN": -0.96, "HSE06": -0.95, "PBEsol": -0.92}, "initial-state_part_in_r²SCAN_eV": -0.96, "final-state_part_in_r²SCAN_eV": 0.0}, {"from": "free H2O's O bonded to 2 H", "eV": {"r²SCAN": -2.89, "HSE06": -2.9, "PBEsol": -2.88}, "initial-state_part_in_r²SCAN_eV": -0.38, "final-state_part_in_r²SCAN_eV": -2.51}], "in_r²SCAN": {"bader_charge_without_and_with_the_hole_e": [-1.26, null], "species'_gain_of_bader_electrons_with_the_hole": 0.21, "correction_for_the_hole's_images_already_included_eV": 2.3}}, {"line": "O 1s", "atom": "O6", "which_is": "O in C3H12HfO3Si, bonded to H and Hf", "atoms_like_it_with_itself": 1, "bond_lengths_ang": {"H": [0.96], "Hf": [2.0]}, "hydrogen_bonds": ["accepted from O, 1.62 Å from the H"], "height_over_the_clean_face's_outermost_heavy_atom_ang": 1.2, "binding_energy_eV": {"r²SCAN": 537.47, "HSE06": 537.45, "PBEsol": 537.49}, "shifts": [{"from": "the substrate's own line", "eV": {"r²SCAN": -0.5, "HSE06": -0.5, "PBEsol": -0.45}, "initial-state_part_in_r²SCAN_eV": -0.52, "final-state_part_in_r²SCAN_eV": 0.02}, {"from": "free H2O's O bonded to 2 H", "eV": {"r²SCAN": -2.43, "HSE06": -2.45, "PBEsol": -2.41}, "initial-state_part_in_r²SCAN_eV": 0.07, "final-state_part_in_r²SCAN_eV": -2.5}], "in_r²SCAN": {"bader_charge_without_and_with_the_hole_e": [-1.31, -0.79], "species'_gain_of_bader_electrons_with_the_hole": 0.19, "correction_for_the_hole's_images_already_included_eV": 2.16}}, {"line": "O 1s", "atom": "O7", "which_is": "surface O bonded to Si, and to Hf of the species", "atoms_like_it_with_itself": 2, "bond_lengths_ang": {"Si": [1.61], "species Hf": [2.0]}, "height_over_the_clean_face's_outermost_heavy_atom_ang": 0.1, "binding_energy_eV": {"r²SCAN": 536.79, "HSE06": 536.79, "PBEsol": 536.83}, "shifts": [{"from": "the substrate's own line", "eV": {"r²SCAN": -1.19, "HSE06": -1.16, "PBEsol": -1.12}, "initial-state_part_in_r²SCAN_eV": -0.7, "final-state_part_in_r²SCAN_eV": -0.49}], "in_r²SCAN": {"bader_charge_without_and_with_the_hole_e": [-1.47, -0.82], "range_of_the_like_atoms'_initial-state_shifts_from_this_one_eV": [0.0, 0.16], "correction_for_the_hole's_images_already_included_eV": 2.09}}], "agreement_of_the_functionals": {"shifts_whose_sign_they_agree_on": 10, "shifts_whose_sign_they_disagree_on": 0, "other_shifts_within_0.1_eV_of_zero_in_one_or_more": 1, "their_mean_span": "0.07 eV, or 5% of the shifts' mean size"}, "clean_face's_top_atoms'_binding_energies_in_r²SCAN_eV": ["O bonded to H and Si, 0.3 Å deep: 538.52", "Si bonded to 4 O, 1.4 Å deep: 108.74", "O bonded to 2 Si, 1.3 Å deep: 538.13", "Si bonded to 4 O, 1.8 Å deep: 108.64", "O bonded to 2 Si, 1.9 Å deep: 538.04", "Si bonded to 4 O, 2.3 Å deep: 108.73", "O bonded to 2 Si, 2.9 Å deep: 537.98", "Si bonded to 4 O, 2.9 Å deep: 108.63"], "structure": {"about": "In Å, with z along the outward normal. The atoms with lines are numbered, and the rest of the species and the slab's nearest atoms follow.", "cell_ang": [[12.857, 0.0, 0.0], [-2.052, 12.692, 0.0], [0.0, 0.0, 23.0]], "atoms": ["Hf1 0.00 0.00 0.00", "Si2 -0.37 -3.39 1.12", "O3 0.42 -2.19 0.16", "C4 -2.18 -3.03 0.98", "O5 -0.34 -0.30 1.92", "O6 -0.20 1.98 0.19", "O7 1.76 0.11 -0.93", "H 1.14 -2.56 -0.41", "H 0.50 2.63 0.30", "H -0.62 0.41 2.51", "H -2.44 -2.06 1.43", "H -2.51 -3.03 -0.06", "H -2.75 -3.80 1.51", "C 0.06 -5.05 0.40", "H -0.46 -5.82 0.99", "H 1.13 -5.26 0.47", "H -0.25 -5.17 -0.64", "C 0.27 -3.29 2.85", "H 1.35 -3.47 2.88", "H -0.21 -4.06 3.47", "H 0.08 -2.31 3.29", "Si 2.07 0.81 -2.35", "H -1.42 2.83 -0.46", "O 2.26 -3.38 -1.32", "O -1.50 -0.29 -1.23", "H 3.19 -3.23 -1.07", "O -2.09 -4.56 -2.33", "O 0.44 -4.38 -2.99", "O 0.76 1.68 -2.77", "O -2.09 3.39 -0.94", "O 2.29 -0.30 -3.52", "O 3.35 1.80 -2.29", "Si 2.00 -4.01 -2.81", "Si -1.03 -3.78 -3.28", "O -0.92 -2.21 -2.93", "Si -1.76 -0.84 -2.72", "O -3.00 4.89 -2.78", "O -3.30 -1.25 -3.02", "O -0.40 5.01 -2.29", "Si -3.35 -5.57 -2.41", "O -3.66 -6.29 -0.98", "Si -1.69 4.02 -2.36"]}, "run_times": ["the ground state of a slab in VASP, in PBEsol and then r²SCAN and then HSE06, with its answer to a field (130 atoms): 716 s on 16 vCPUs (AMD EPYC).", "a core hole of a slab in VASP, in PBEsol and then r²SCAN and then HSE06, 7 runs (130 atoms): 511 to 604 s each on 16 vCPUs (AMD EPYC)."]}